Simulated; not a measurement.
{"formula": "CaCe3P4", "space_group": "Cmmm", "property": "orbital make-up of the electronic states", "method": {"name": "r²SCAN, with Löwdin's projections of the states", "program": "our DFT code", "known_error": "In our tests on 61 crystals, our DFT code and VASP agreed within 0.05 eV on a centre and 1 point on a share nine times in ten, but another choice of orbitals often changes a share by 10 to 60% of itself, and typically moves a centre by 0.1 eV, or by 0.3 for an early metal's d and 0.7 for a metal's p."}, "notes": ["Our DFT code projects the states on free atoms' orbitals, made orthogonal by Löwdin's method, and our own script averages over energy, so counts and shares are approximate.", "A shell's centre is the mean energy of the middle 80% of its filled states, over all its element's atoms, and its marks are the means around their 10% and 90% points. Its count includes its share of the bonds, so a formally empty shell has one too.", "Energies are from the Fermi level, and states are counted down to −12 eV, or −17 for Ce 5d and P 3p. A shell may have gaps between its marks, so its centre is a mean and needn't be a level. Weight in a distant band can pull a mark far out, and the centre too.", "Densities of states are of both spins, and are converged to about 5%, except beside narrow peaks and in dips. Those at the Fermi level are averaged over about 0.1 eV, so beside a steep edge they take in its tail.", "Most metals' empty p shells aren't projected on, so their neighbours' counts and shares take in part of that weight.", "The empty d shell of Ca is projected on for the shares, and not for the counts.", "The d shells of Ca and Ce are wide enough to take in part of the neighbours' states, so their weight in the filled states and at the Fermi level can be too high.", "These states are calculated without spin–orbit coupling, which would split Ce 4f.", "The remaining notes are on the crystal's structure and ground state.", "r²SCAN leaves the 4f electron of trivalent Ce at the Fermi level, which can make an insulator a metal. A partly filled 4f shell has several states in r²SCAN, and a calculation can end in one that is up to 0.1 eV per atom above the lowest.", "r²SCAN can give a metal moments that are too large, or that the real one lacks, and can choose the wrong order."], "caution": "The crystal's structure or ground state is in some doubt; see the notes after the results.", "structure": {"cell": {"a": 8.321, "b": 11.75, "c": 4.171}, "sites": [["Ca", "2a", 0, 0, 0], ["Ce", "2b", 0.5, 0, 0], ["Ce", "4f", 0.25, 0.25, 0.5], ["P", "4h", 0.2587, 0, 0.5], ["P", "4i", 0, 0.2532, 0]], "relaxed_in": "r²SCAN", "starting_structure": "a calculated one from the Alexandria database"}, "values": {"filled_shells": {"Ce 5d": {"electrons_per_atom": 2.1, "centre_eV": null, "lower_mark_eV": null, "upper_mark_eV": -1.3}, "Ce 4f": {"electrons_per_atom": 1.1, "centre_eV": -0.46, "lower_mark_eV": -1.8, "upper_mark_eV": 0.0}, "P 3p": {"electrons_per_atom": 4.0, "centre_eV": -1.87, "lower_mark_eV": -3.0, "upper_mark_eV": -1.0}}, "states_at_the_fermi_level_per_eV_per_atom": 1.5, "mean_states_per_eV_per_atom_in_ranges_from_the_fermi_level": {"−1.5 to 0 eV": 0.73, "−0.3 to 0 eV": 0.84, "0 to 0.3 eV": 0.51, "0 to 1.5 eV": 2.51}, "shares_at_the_fermi_level_percent": {"Ce 4f": 96, "Ce 5d": 3, "P 3p": 1}, "states_at_the_fermi_level_per_eV_per_atom_of_its_element": {"Ca 3d": 0.048, "Ce 5d": 0.11, "Ce 4f": 3.82, "P 3p": 0.023}}, "ground_state": {"method": "r²SCAN", "program": "our DFT code", "energy_above_hull_meV_per_atom": 5, "magnetic_order": "ferromagnetic", "kind_of_order_is_decided_in_this_method": false}, "notes_on_the_results": {"notes": ["Part of Ce 5d lies far down, among the s bands, which pull its lower mark down to −8.9 eV, and can pull its centre too, which comes out at −2.75 eV, so neither is given as a value.", "Within 1.5 eV of the Fermi level the density of states, per eV and atom and averaged over about 0.1 eV, is highest (5.51) at the upper end of that range. Unaveraged, it is under 0.002, as in a gap or a very light band, from about −0.47 to −0.22 eV.", "The remaining notes are on the crystal's structure and ground state.", "The magnetic order is undecided, since the lowest states are too close to rank with confidence."]}, "run_times": {"this_property": ["Our DFT code, r²SCAN single point with density of states, 2 runs (8 atoms, 324 k-points, 1,600-point k-mesh for the density of states, spin-polarised): 40 s to 1.7 min each on 16 vCPUs.", "Of these, the runs added for the analysis of the shells (methods run: r²SCAN) used 11 vCPU-minutes.", "Of these, the runs added for the analysis of the Fermi level (methods run: r²SCAN) used 27 vCPU-minutes.", "A calculation may also rest on runs that weren't added for it."]}}